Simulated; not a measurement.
{"formula": "Mg3Nb6O11", "space_group": "P-3m1", "property": "point defect", "of": {"defect": "O vacancy", "site": ["O", "2d", "1/3", "2/3", 0.8123]}, "method": {"name": "HSE06 supercell at one k-point, with the atoms held where r²SCAN left them after a search in PBEsol, and corrected for its size", "program": "VASP 6.6.1, with our DFT code for the band gap and the permittivities, and pydefect 0.10.1 for the correction", "known_error": "Seven anion vacancies' levels were 0.5 eV from measured ones on average."}, "notes": ["Charges from +2 to −2 were calculated, in a supercell of 60 atoms whose images lie 9.6 Å apart. There, at one mean-value k-point, away from Γ, VASP relaxed twelve defect structures with PBEsol, and then, with r²SCAN, the best at each charge that the defect held. A relaxation stops, often at its first step in the second functional, once it is predicted to gain under 4 meV more in the first or 8 meV in the second, and that gain is counted. One that runs out of steps may have up to 50 meV left. The size correction (after Kumagai and Oba) uses a static permittivity of 10.3 to 14.3 by axis. Of three sites it is on the one that is lowest at a charge of 0, by 1.27 and 1.39 eV in PBEsol. Its other charges were started only there, and on another site its levels may differ.", "VASP then ran HSE06 on one of the defect's structures and on the perfect cell, with the atoms held. Those are the states that were stable in r²SCAN or might become so, and the hybrid hasn't tested any other charge. The valence-band top is the perfect cell's highest level, moved by r²SCAN's step from its k-point to the true top, and the gap of 1.2 eV is HSE06's by our DFT code."], "values": {"host_band_gap_eV": 1.23, "stable_charges": [0], "transition_levels": []}, "structure": {"cell": {"a": 6.049, "c": 7.467}, "sites": [["Mg", "1a", 0, 0, 0], ["Mg", "2d", "1/3", "2/3", 0.0765], ["Nb", "6i", 0.1544, 0.8456, 0.653], ["O", "2d", "1/3", "2/3", 0.8123], ["O", "3f", 0.5, 0, 0.5], ["O", "6i", 0.1559, 0.8441, 0.1733]], "relaxed_in": "r²SCAN", "starting_structure": "a measured one from the Crystallography Open Database"}, "ground_state": {"method": "r²SCAN", "program": "our DFT code", "energy_above_hull_meV_per_atom": 0, "magnetic_order": "none"}, "notes_on_the_results": {"notes": ["The defect is neutral at every Fermi level, with no level found in the gap. No positive state was found to be stable in the gap. No negative state was found to be stable in the gap.", "Counting from the valence-band top, the study from r²SCAN's energies, in the same gap, has no level in the gap.", "At a charge of 0, its nearest Mg (at first 1.97 Å away) moves about 0.15 Å inwards, and its 3 nearest Nb (at first 2.22 Å away) move about 0.05 Å inwards.", "The remaining notes are on the crystal's structure and ground state.", "At its size, the gap in r²SCAN is typically 20 to 40% too narrow, by our tests, and can be under half the real one."]}, "run_times": {"this_property": ["Our DFT code, r²SCAN single point (20 atoms, 36 k-points): 5 s on 4 vCPUs (Intel Xeon 6975P-C).", "Our DFT code, HSE06 single point with band energies (20 atoms, 100 k-points, bands at 2 k-points): 1.9 min on 16 vCPUs (AMD EPYC).", "Our DFT code, r²SCAN single point with band energies (20 atoms, 100 k-points, bands at 4 k-points): 6 s on 4 vCPUs (AMD EPYC).", "Our DFT code, r²SCAN DFPT Γ-point phonons, permittivity and Born charges with their ground state (20 atoms, 5×5×5 k-mesh, 5×5×5 k-mesh for the density and further k-points of its own for the field's response): 3.2 min on 4 vCPUs (Intel Xeon Platinum 8488C).", "pydefect, finite-size charge corrections, 8 runs: 2 s each on 4 vCPUs (AMD EPYC), summing to 16 s.", "Its runs, timed or not, include those on the perfect crystal, and the semilocal search for the defect's structures."]}}